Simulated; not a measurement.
{"formula": "Li2AmSiO4", "space_group": "I-42m", "property": "relaxed structure and formation energy", "method": {"name": "r²SCAN", "program": "dft", "known_error": "On compounds of Pa to Cm in our tests, with or without rVV10, it missed over 50 measured formation enthalpies by 0.07 to 0.08 eV per atom and 147 volumes by 2.2% on average."}, "notes": ["DFT took every step of the relaxation. No distortion of lower symmetry was looked for, except any that an order of spins or orbitals brings, so the crystal may be unstable against one.", "The values with spin–orbit coupling rest on a further run, with no atom moved and the spins started along c. All the others leave it out. With Pa to Cm we haven't tested the coupling's effect on the formation energy against measurement, and it can differ much between functionals and between programs.", "The hull is built from a list of measured and predicted phases of these elements, in the same method. Most of those were relaxed by a learned potential and then loosely by DFT, which in a few left the potential's cell as it was.", "In our tests the cohesive energies of Th to Cm missed by up to 1 eV per atom.", "The density takes Am's mass number as 243.", "Nearly all the compounds of Am from which the hull is built are copies of like elements' compounds, so a missing competing phase is likelier than usual.", "A partly filled 5f shell has several states in r²SCAN, and a calculation can end in one that is up to 0.1 eV per atom above the lowest, with another gap and another ranking of the magnetic orders. In our tests against measurement, r²SCAN bound trivalent americium too weakly, by about 0.8 eV for each Am atom, and tetravalent by 0.4. So it can make americium divalent where it really isn't.", "The moments on americium are the spins alone, without the orbital moment. In trivalent americium, the usual kind, the orbital moment cancels the spin, so americium may really have no moment.", "Americium has no stable isotope, so this crystal is radioactive.", "With spin–orbit coupling a gap in r²SCAN is usually too narrow, so it needn't be nearer the real one than the gap without.", "r²SCAN can choose the wrong magnetic order, or give one to a crystal that really has none."], "caution": "Some of these results are doubtful; see the notes after them.", "values": {"formation_energy_eV_per_atom": -2.759, "energy_above_hull_meV_per_atom": 10, "cohesive_energy_eV_per_atom": 5.44, "band_gap_eV": 0.95, "gap_is_direct": false, "least_direct_gap_eV": 1.03, "density_g_per_cm3": 6.46, "volume_Å3_per_atom": 11.21, "magnetic_order": "ferromagnetic", "kind_of_order_is_decided_in_this_method": true, "net_moment_μB_per_formula_unit": 7.0, "formation_energy_with_spin_orbit_eV_per_atom": -2.736, "band_gap_with_spin_orbit_eV": 0.43, "dimensions_of_bonding": 3, "is_polar": false, "nearest_neighbours_Å": {"Si–O": 1.64, "Li–O": 2.02, "Am–O": 2.5}, "neighbours": {"Li": "4 O at 2.02 Å [LiO₄, with angles of 98 and 138°]", "Am": "8 O (4 at 2.50 and 4 at 2.77 Å) [distorted AmO₈ triangular dodecahedron]", "Si": "4 O at 1.64 Å [SiO₄ tetrahedron]", "O": "1 Si at 1.64 Å, 2 Li at 2.02 Å and 2 Am at 2.50 and 2.77 Å"}, "shortest_distances_of_other_pairs_Å": {"Li–Am": 3.08, "Li–Si": 3.08, "Li–Li": 3.39, "Am–Si": 3.39}, "lowest_mixture_of_other_formulas": [{"formula": "Li4SiO4", "space_group": "P-1", "share_of_atoms": 0.562, "formation_energy_eV_per_atom": -2.551, "structure_is_from": "the Materials Project"}, {"formula": "Am5Si3O13", "space_group": "P6_3/m", "share_of_atoms": 0.352, "formation_energy_eV_per_atom": -3.239, "structure_is_by_analogy": true}, {"formula": "AmO", "space_group": "P6_3mc", "share_of_atoms": 0.064, "formation_energy_eV_per_atom": -2.827, "structure_is_by_analogy": true}, {"formula": "Am3Si4", "space_group": "Immm", "share_of_atoms": 0.021, "formation_energy_eV_per_atom": -0.613, "structure_is_by_analogy": true}], "energy_above_that_mixture_meV_per_atom": 10}, "structure": {"cell": {"a": 5.143, "c": 6.783}, "sites": [["Li", "4d", 0, 0.5, 0.25], ["Am", "2a", 0, 0, 0], ["Si", "2b", 0, 0, 0.5], ["O", "8i", 0.1829, 0.1829, 0.3577]], "relaxed_in": "r²SCAN", "before_relaxation": {"source": "a guess, made by putting other elements into another crystal's structure, with its cell estimated from like compounds, by learned potentials and a fit to DFT's volumes", "space_group": "I-42m", "cell": {"a": 5.182, "c": 6.788}, "sites": [["Li", "4d", 0, 0.5, 0.25], ["Am", "2a", 0, 0, 0], ["Si", "2b", 0, 0, 0.5], ["O", "8i", 0.1841, 0.1841, 0.3572]]}}, "notes_on_the_results": {"notes": ["Through its 4 O, Li shares edges with 4 Am, and corners with 4 Li (Li–O–Li 128°) and 4 Si. Through its 8 O, Am shares edges with 8 Li and 2 Si, and corners with 8 Am and 4 Si. Through its 4 O, Si shares edges with 2 Am, and corners with 8 Li and 4 Am.", "The formation energy is relative to bcc Li, distorted double hcp Am (antiferromagnetic in r²SCAN, unlike the real metal), diamond Si and O₂ molecules.", "Another structure of this formula, one built by analogy with a form of Li₂EuSiO₄, in space group P3_121, is level with the crystal, and has nearly the same volume.", "The relaxed crystal is itself among the listed phases, one built by analogy with a form of Li₂CaSiO₄.", "The band gap is indirect, from the zone-boundary point k = (0, 0, 1) to Γ. Both edges of the gap belong to the majority spin. The least direct gap within one spin lies at Γ. r²SCAN puts the filled 5f levels of americium too high and the empty ones too low, so the real gap may be much wider than r²SCAN's, as it was by 1.5 to 2 eV in our tests of three dioxides. Here k is in the reciprocal axes of the conventional cell."]}, "run_times": {"relaxation_and_ground_state": ["r²SCAN single point, 8 runs (spin-polarised): from 18 s (8 atoms, 5×5×5 k-mesh) to 59 s (8 atoms, 8×8×8 k-mesh) on 4 vCPUs (Intel Xeon), summing to 4.4 min.", "r²SCAN single point, 6 runs (spin-polarised): from 12 s (16 atoms, 108 k-points, light settings) to 54 s (16 atoms, 256 k-points) on 16 vCPUs (Intel Xeon), summing to 2.6 min.", "r²SCAN relaxation (8 atoms, 192 k-points, spin-polarised, 5 steps): 51 s on 4 vCPUs (Intel Xeon).", "r²SCAN single point with band energies (8 atoms, 8×8×8 k-mesh, bands at 145 k-points, spin-polarised): 22 s on 16 vCPUs (Intel Xeon).", "r²SCAN single point with band energies, 2 runs (8 atoms, spin-polarised): 25 s (5×5×5 k-mesh, bands at 11 k-points) and 52 s (8×8×8 k-mesh, bands at 12 k-points) on 4 vCPUs (Intel Xeon).", "r²SCAN+SOC single point with band energies (8 atoms, 5×5×5 k-mesh, bands at 11 k-points): 59 s on 4 vCPUs (Intel Xeon).", "r²SCAN+SOC single point with band energies (8 atoms, 5×5×5 k-mesh, with a search for the band edges over many further k-points): 32 s on 16 vCPUs (Intel Xeon).", "Together these used 87 vCPU-minutes."]}}